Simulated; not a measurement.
{"formula": "Pt5TlAs", "space_group": "P4/mmm", "property": "band gap", "method": {"name": "HSE06, without phonons or spin–orbit coupling, but for the values that name the coupling", "program": "dft", "known_error": "In our tests HSE06 closed several narrow gaps, of up to 0.3 eV, and an optical one of 0.75 eV. A zero can also be false where the real crystal has a lower symmetry."}, "structure": {"cell": {"a": 4.035, "c": 7.202}, "sites": [["Pt", "1a", 0, 0, 0], ["Pt", "4i", 0, 0.5, 0.2912], ["Tl", "1c", 0.5, 0.5, 0], ["As", "1b", 0, 0, 0.5]], "relaxed_in": "r²SCAN", "starting_structure": "a calculated one from the Materials Project"}, "values": {"band_gap_eV": 0.0, "band_gap_with_spin_orbit_eV": 0.0}, "ground_state": {"method": "r²SCAN", "program": "dft", "energy_above_hull_meV_per_atom": 35, "band_gap_eV": 0.0, "band_gap_with_spin_orbit_eV": 0.0, "magnetic_order": "none"}, "notes_on_the_results": {"notes": ["When HSE06 is made self-consistent with spin–orbit coupling, there is still no gap."]}, "run_times": {"this_property": ["HSE06 single point with band energies (7 atoms, 128 k-points, bands at 4 k-points): 52 s on 16 vCPUs (AMD EPYC).", "r²SCAN+SOC single point with band energies (7 atoms, 216 k-points, with a search for the band edges over many further k-points): 12 s on 16 vCPUs (AMD EPYC).", "HSE06+SOC single point with band energies (7 atoms, 128 k-points, bands at 4 k-points): 6.2 min on 16 vCPUs (AMD EPYC).", "Together these used 1.9 vCPU-hours."]}}